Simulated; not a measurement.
{"step": "SiHCl3* → SiCl3* + H*", "face": "δ-Ni₂Si(100)", "about": "Part of a network of reactions for the thermal atomic layer deposition of Ni2Si on itself. The slab was cut from the crystal at rev-vdW-DF2's lattice (a = 5.016, b = 3.715, c = 7.040 Å), and is 6.9 Å thick, with its lowest 44% of atoms held and Ni outermost. In rev-vdW-DF2 it had the lowest surface energy, by only 1 to 3%, of 57 endings of 9 low-index faces that aren't polar, each in its smallest cell, at chemical potentials midway between those of the film's equilibria with its two neighbouring solids. In rev-vdW-DF2's tests of this slab with Cl, CO and an adatom, a finer k-mesh than the energies' moved an energy of adsorption by up to 0.007 eV (0.5%), a wider cell (where the site was the same) by 0.009 eV (0.7%), and more held layers by 0.07 eV (5.0%), where the percentages are of those energies' mean size. The film is taken to be this form of the crystal, though it may grow in another, or be amorphous.", "method": "Plane-wave PAW DFT in our DFT code. rev-vdW-DF2 made the structures and vibrations, from starts that learned potentials proposed, and r²SCAN+rVV10, optB88-vdW and RPBE are single points on those structures. optB88-vdW is close kin to rev-vdW-DF2, so their agreement shows little, and RPBE has no dispersion, so it binds large fragments too weakly. A star marks what is adsorbed. Each fragment is alone in its cell on a clean face, where a film that grows is crowded and rough. Energies are electronic, with no zero-point energy unless they say so. The slab is Ni48Si24, with its lowest 32 atoms held, in a cell of 1.05 nm² by 25 Å, with a dipole correction. Its k-mesh is 2×2 shifted for structures and 3×3 for energies, which are extrapolated from a Gaussian smearing of 0.2 eV. Each energy had a search for lower electronic states. rev-vdW-DF2's also tested for a magnet, and the other methods have spin only where it found one. Wavenumbers are with the slab held still, so by the reduced mass the stretch of a bond to one of its atoms is too low, by up to about half where that atom is much the lighter. Reactants and products are each at their lowest found, and apart, from runs that aren't among those timed here. For a metal complex that any cycle doses, a whole silane, H2, O2, O3 and N2O, that is only among the forms in which it lands from the gas. Free molecules and solids were relaxed in rev-vdW-DF2 too, in cells and meshes of their own, and each method has one cutoff for them and the slab. Atoms count as bonded within 1.22 times the sum of their covalent radii plus 0.1 Å, and hollows of different stacking aren't told apart.", "search": "The learned potential PET-MAD began 18 scans and 40 guesses with the bonds half made, and refined the lowest, which it also tried at 24 other places. Another learned potential climbed from 32 copies of the lowest tops. DFT tried 3 of the lowest paths, and a lower one may exist. Moves between sites and conformers are taken to be faster than the step. One calculator jumped between all these structures, which is the likely cause of any warning on its trajectory's energy.", "known_errors": ["Against 15 barriers of small molecules on Ru, Rh, Ir and NiAl, derived from measurements (three are those of functionals that match molecular beams, one of them RPBE), the mean absolute error was 0.41 eV (46% of the mean size) in rev-vdW-DF2, 0.50 (55%) in r²SCAN+rVV10, 0.35 (39%) in optB88-vdW and 0.16 (18%) in RPBE. On average rev-vdW-DF2 put the 7 from the gas 0.56 eV (77%) too low, the 5 splittings on the surface 0.29 eV (31%) too low and the 3 recombinations 0.28 eV (22%) too high. In rev-vdW-DF2, 29 differences between them of over 0.2 eV (0.87 on average) were 58% off, and 86% had the right sign. So rev-vdW-DF2 missed our pass mark (0.2 eV and 25%, with differences under 50% off and 85% right in sign). RPBE met it. Trends between faces are barely tested. No measured case had a halogen, a precursor or a large ligand, or was on Mo or a silicide.", "A random 162 steps were searched again on PET-MAD alone, about three times as hard and from another seed. In rev-vdW-DF2 its top was over 0.1 eV lower (about 14% of a typical barrier) in 24, and that much higher in 11. Only 10 of the lower ones were converged saddles that lead to the products, and those were at most 0.5 eV lower.", "As a test of the program alone, VASP made r²SCAN+rVV10 single points on the same structures for 1099 steps of smaller fragments without spin. Its barriers differed from our DFT code's by a mean 0.004 eV (0.6% of their mean size), and by at most 0.03."], "outcome": "The top is a saddle that was converged on DFT's forces, with a negative curvature along its mode. DFT relaxations from its two sides gave the structures before and after it. Those could stop at 0.05 eV/Å, so either may be a shelf and no true minimum.", "top_above_the_reactants_eV": {"rev-vdW-DF2": 0.04, "r²SCAN+rVV10": 0.06, "optB88-vdW": 0.03, "RPBE": 0.06, "range": "0.03 eV, of values near zero (0.03 eV without RPBE)"}, "top_above_the_free_molecule_eV": {"rev-vdW-DF2": -1.53, "r²SCAN+rVV10": -1.75, "optB88-vdW": -1.48, "RPBE": -0.56, "range": "1.19 eV, 89% of their mean size (0.27 eV without RPBE)", "signs": "agree"}, "reaction_energy_eV": {"rev-vdW-DF2": -0.25, "r²SCAN+rVV10": -0.22, "optB88-vdW": -0.24, "RPBE": -0.23, "range": "0.03 eV, 13% of their mean size (0.03 eV without RPBE)", "signs": "agree"}, "rates": {"about": "By transition-state theory, at kT/h over the highest in free energy of the top and the two sides, with no tunnelling, diffusion or count of equivalent paths. Where two fragments meet, a constant is per site, and is to be multiplied by both coverages. The adsorbate's atoms vibrate harmonically on a rigid slab, with imaginary modes and those under 50 cm⁻¹ raised to that, which understates the entropy of what is loosely bound.", "°C": [200, 300, 400], "forward": {"rev-vdW-DF2_zero_point_change_to_the_top_eV": -0.04, "rev-vdW-DF2_prefactor_over_the_top_at_300_°C_per_s": "9.1e+12", "log10_rate_constant_per_s": {"rev-vdW-DF2": [12.9, 13.0, 13.0], "r²SCAN+rVV10": [12.7, 12.8, 12.9], "optB88-vdW": [13.0, 13.0, 13.0], "RPBE": [12.6, 12.7, 12.8], "range": [0.4, 0.3, 0.2], "range_without_RPBE": [0.3, 0.2, 0.1]}}, "backward": {"rev-vdW-DF2_zero_point_change_to_the_top_eV": -0.02, "rev-vdW-DF2_prefactor_over_the_top_at_300_°C_per_s": "6.0e+12", "log10_rate_constant_per_s": {"rev-vdW-DF2": [9.9, 10.5, 10.9], "r²SCAN+rVV10": [10.0, 10.5, 10.9], "optB88-vdW": [10.1, 10.6, 10.9], "RPBE": [9.9, 10.4, 10.8], "range": [0.2, 0.2, 0.1], "range_without_RPBE": [0.2, 0.1, 0.0]}}, "from_the_gas": {"about": "Of an ideal gas that is trapped at every collision, and then either leaves or takes this step, on 15 sites a nm².", "collisions_per_site_and_s_at_10_Pa": [6900.0, 6300.0, 5800.0], "log10_chance_per_collision": {"rev-vdW-DF2": [0.0, 0.0, 0.0], "r²SCAN+rVV10": [0.0, 0.0, 0.0], "optB88-vdW": [0.0, 0.0, 0.0], "RPBE": [0.0, 0.0, -0.1], "range": [0.0, 0.0, 0.1], "range_without_RPBE": [0.0, 0.0, 0.0]}}}, "in_rev-vdW-DF2": {"apart": {"SiHCl3*": "Cl to 1 Ni; Si to 1 Ni; H to 1 Ni", "SiCl3*": "Si to 2 Ni; Cl to 1 Ni", "H*": "H to 2 Ni"}, "along_the_path": {"before": {"eV_against_the_top_on_the_structures_mesh": -0.04, "parting_Si2–H3_Å": 1.9, "bonded": "Si to 1 Ni; H to 1 Ni; Cl to 1 Ni"}, "top": {"eV_against_the_top_on_the_structures_mesh": 0.0, "parting_Si2–H3_Å": 2.23, "bonded": "Si to 1 Ni; H to 1 Ni; Cl to 1 Ni"}, "after": {"eV_against_the_top_on_the_structures_mesh": -0.3, "parting_Si2–H3_Å": 2.62, "bonded": "Si to 1 Ni; H to 2 Ni; Cl to 1 Ni"}}, "at_the_top": {"bonds_to_the_slab_Å": {"Si2–Ni(s)": [2.2], "H3–Ni(s)": [1.5], "Cl4–Ni(s)": [2.27]}, "own_bonds_Å": {"Cl1–Si2": 2.08, "Si2–Cl4": 2.21, "Si2–Cl5": 2.09}, "bader_charge_e": -0.2, "bader_charges_e": {"Cl1": -0.72, "Si2": 2.04, "H3": -0.14, "Cl4": -0.65, "Cl5": -0.73}, "work_function_eV": {"clean": 4.95, "with_it": 5.44}, "d_band_centre_of_the_bonded_atoms_when_clean_eV": -1.33, "largest_move_of_a_slab_atom_Å": 0.16, "wavenumbers_cm-1": "232i 20 40 64 108 118 160 178 211 265 347 374 488 520 1840", "structure_Å": "Cl1 0.00 0.00 3.70; Si2 -1.22 -0.36 2.06; H3 0.66 -1.12 1.14; Cl4 -2.53 1.42 2.25; Cl5 -2.54 -1.85 2.68; Ni(s) -0.30 -0.67 0.09; Ni(s) -2.93 1.85 0.06"}}, "doubts": ["Some of these results are doubtful; see the notes after them."], "notes_on_the_results": {"doubts": ["On PET-MAD the molecule broke as it landed in 28 of 112 tries, so it probably also has a faster way to split than this one."]}, "run_times": ["a search for a fragment's poses with the learned potential PET-MAD (77 atoms): 508 s on 16 vCPUs (AMD EPYC).", "a search for a step's saddles with the learned potential PET-MAD (77 atoms): 777 s on 16 vCPUs (AMD EPYC).", "rev-vdW-DF2 search for a saddle and its ends in our DFT code, with the learned potential PET-MAD choosing the steps (77 atoms): 855 s on 16 vCPUs (AMD EPYC).", "rev-vdW-DF2 relaxation of a slab in our DFT code (72 atoms): 23 s on 16 vCPUs (AMD EPYC).", "rev-vdW-DF2 single point on a slab in our DFT code, with a search for lower electronic states, 3 runs (72 to 77 atoms): 17 to 218 s each on 16 vCPUs (AMD EPYC).", "r²SCAN+rVV10 single point on a slab in our DFT code, with a search for lower electronic states, 2 runs (72 to 77 atoms): 100 to 125 s each on 16 vCPUs (AMD EPYC).", "optB88-vdW single point on a slab in our DFT code, with a search for lower electronic states, 2 runs (72 to 77 atoms): 37 to 52 s each on 16 vCPUs (AMD EPYC).", "RPBE single point on a slab in our DFT code, with a search for lower electronic states, 2 runs (72 to 77 atoms): 30 to 50 s each on 16 vCPUs (AMD EPYC).", "searches for saddles and their ends with a learned potential, and not DFT (77 atoms): 22 s on one shared H100.", "rev-vdW-DF2 force constants of an adsorbate by finite differences in our DFT code (77 atoms): 351 s on 16 vCPUs (AMD EPYC)."]}